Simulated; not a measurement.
{"formula": "La2YMg5", "space_group": "I4/mmm", "property": "magnetic ground state among collinear orders", "method": {"name": "r²SCAN", "program": "dft", "known_error": "On metals with no moment on V to Ni or in an f shell in our tests, it told rightly whether a magnet has a net moment or is an antiferromagnet in 4 of 7, gave moments to 7 of 18 that have no magnetic order, and made weak magnets' moments several times too large. Its competing phases and elements may have used any of our builds. Put on one zero, their energies agreed within 0.13 meV per atom in nine of ten, but about one magnetic run in fifty ended in another state."}, "notes": ["The moments are spins alone, and a site's is that within a sphere whose radius is about 0.4 of its atom's shortest bond."], "caution": "Some of these results are doubtful; see the notes after them.", "structure": {"cell": {"a": 5.203, "c": 16.545}, "sites": [["La", "4e", 0, 0, 0.2615], ["Y", "2a", 0, 0, 0], ["Mg", "2b", 0, 0, 0.5], ["Mg", "8g", 0, 0.5, 0.1113]], "relaxed_in": "r²SCAN", "starting_structure": "a calculated one from the Alexandria database"}, "values": {"magnetic_order": "ferromagnetic", "kind_of_order_is_decided_in_this_method": false, "net_moment_μB_per_formula_unit": 0.39, "magnetisation_T": 0.02, "site_moments_μB": {"La": 0.1}, "spin_polarisation_at_fermi_level_percent": -1, "list_of_orders": [{"order": "parallel spins", "energy_meV_per_magnetic_atom": 0}, {"order": "no moments", "energy_meV_per_magnetic_atom": 1.0}]}, "ground_state": {"method": "r²SCAN", "program": "dft", "energy_above_hull_meV_per_atom": 46}, "notes_on_the_results": {"notes": ["By their coarse meshes of k-points, the list's energies can be several meV off.", "The polarisation is averaged over about 0.1 eV, and is negative since it favours the minority spin.", "The magnetic order is undecided, since the lowest states are too close to rank with confidence. One of them has no moments, and the values are for another. DFT often gives a metal weak moments that the real one lacks, so this one's may not be real.", "No state is clearly lower than this one, of those found from six collinear starts. The list's distances and energies, per La, are from rougher runs with fewer k-points, on the structure relaxed from parallel spins. With the full k-points, and relaxed only where that promised a gain, the best other state lies 1.4 meV per La higher. One rougher run, whose opposed spins are slight within the atomic spheres, ended 0.4 meV per La below parallel spins, and isn't counted among the other states."]}}